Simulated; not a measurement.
{"formula": "BaMg3Ge2", "space_group": "C2/m", "property": "orbital make-up of the electronic states", "method": {"name": "r²SCAN, with Löwdin's projections of the states", "program": "our DFT code", "known_error": "In our tests on 61 crystals, our DFT code and VASP agreed within 0.05 eV on a centre and 1 point on a share nine times in ten, but another choice of orbitals often changes a share by 10 to 60% of itself, and typically moves a centre by 0.1 eV, or by 0.3 for an early metal's d and 0.7 for a metal's p."}, "notes": ["Our DFT code projects the states on free atoms' orbitals, made orthogonal by Löwdin's method, and our own script averages over energy, so counts and shares are approximate.", "A shell's centre is the mean energy of the middle 80% of its filled states, over all its element's atoms, and its marks are the means around their 10% and 90% points. Its count includes its share of the bonds, so a formally empty shell has one too.", "Energies are from the Fermi level, and states are counted down to −17 eV. A shell may have gaps between its marks, so its centre is a mean and needn't be a level. Weight in a distant band can pull a mark far out, and the centre too.", "Densities of states are of both spins, and are converged to about 5%, except beside narrow peaks and in dips. Those at the Fermi level are averaged over about 0.1 eV, so beside a steep edge they take in its tail.", "The rest of the states lies in shells that aren't named, such as most elements' outer s, or in no orbital, as between the atoms. Most metals' empty p shells aren't projected on, so their neighbours' counts and shares take in part of that weight.", "The empty d shell of Ba is projected on for the shares, and not for the counts.", "The d shell of Ba is wide enough to take in part of the neighbours' states, so its weight at the Fermi level can be too high.", "These states are calculated without spin–orbit coupling, which would split Ba 5p."], "values": {"filled_shells": {"Ba 5p": {"electrons_per_atom": 6.0, "centre_eV": -13.54, "lower_mark_eV": -13.7, "upper_mark_eV": -13.1}, "Ge 4s": {"electrons_per_atom": 1.7, "centre_eV": -8.06, "lower_mark_eV": -9.1, "upper_mark_eV": -4.9}, "Ge 4p": {"electrons_per_atom": 4.3, "centre_eV": -1.86, "lower_mark_eV": -4.0, "upper_mark_eV": -0.5}}, "states_at_the_fermi_level_per_eV_per_atom": 0.32, "mean_states_per_eV_per_atom_in_ranges_from_the_fermi_level": {"−1.5 to 0 eV": 0.55, "−0.3 to 0 eV": 0.39, "0 to 0.3 eV": 0.22, "0 to 1.5 eV": 0.21}, "shares_at_the_fermi_level_percent": {"Ge 4p": 66, "Ba 5d": 16, "Ge 4s": 1, "the rest": 17}, "states_at_the_fermi_level_per_eV_per_atom_of_its_element": {"Ba 5d": 0.31, "Ge 4s": 0.014, "Ge 4p": 0.63}}, "structure": {"cell": {"a": 18.268, "b": 4.472, "c": 11.127, "beta": 103.4}, "sites": [["Ba", "2a", 0, 0, 0], ["Ba", "4i", 0.1543, 0, 0.7056], ["Mg", "2d", 0, 0.5, 0.5], ["Mg", "4i", 0.0449, 0, 0.3463], ["Mg", "4i", 0.2139, 0, 0.3923], ["Mg", "4i", 0.3218, 0, 0.0242], ["Mg", "4i", 0.3738, 0, 0.7848], ["Ge", "4i", 0.197, 0, 0.1336], ["Ge", "4i", 0.3545, 0, 0.5352], ["Ge", "4i", 0.4725, 0, 0.2194]], "relaxed_in": "r²SCAN", "starting_structure": "a calculated one from the Alexandria database"}, "ground_state": {"method": "r²SCAN", "program": "our DFT code", "energy_above_hull_meV_per_atom": 48, "magnetic_order": "none"}, "notes_on_the_results": {"notes": ["Within 1.5 eV of the Fermi level the density of states, per eV and atom and averaged over about 0.1 eV, is highest (0.73) at −1.35 eV. It stays above half of that from −2.48 to −0.03 eV, which reaches beyond those 1.5 eV. Within 1.5 eV of the Fermi level it is lowest (0.060) at +0.75 eV."]}, "run_times": {"this_property": ["Our DFT code, r²SCAN single point with density of states, 2 runs (18 atoms, 256 k-points, 1,350-point k-mesh for the density of states): 1.9 to 2.2 min each on 16 vCPUs (AMD EPYC).", "Of these, the runs added for the analysis of the shells (methods run: r²SCAN) used 36 vCPU-minutes.", "Of these, the runs added for the analysis of the Fermi level (methods run: r²SCAN) used 31 vCPU-minutes.", "A calculation may also rest on runs that weren't added for it."]}}